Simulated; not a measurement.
{"formula": "SiO2", "space_group": "I-42d", "property": "Bader charges", "method": {"name": "r²SCAN, with Bader's analysis of the density", "program": "our DFT code", "known_error": "In our tests on over 100 crystals, our DFT code's and VASP's mean charges of an element differed by 0.01 e in the median, and by about 0.3 e at most, in perchlorates, where our DFT code's match a calculation with all the electrons."}, "notes": ["A Bader charge is not an oxidation state: in a salt it's usually smaller, and in an alloy it also counts how the atoms share the space.", "Our own script averages the atoms' charges, and gives any maximum of the density on a bond between two like atoms of a non-metal or metalloid to those atoms.", "The remaining notes are on the crystal's structure and ground state.", "A real form can lie above another if it is made at high pressure or temperature. DFT can also misrank two forms, as r²SCAN puts rutile above anatase, and hcp Co above bcc.", "The gap in r²SCAN is typically 20 to 30% too narrow, by our tests."], "caution": "The crystal's structure or ground state is in some doubt; see the notes after the results.", "values": {"mean_charges_e": {"Si": 3.37, "O": -1.68}, "mean_basin_volumes_Å3": {"Si": 2.7, "O": 18.9}}, "structure": {"cell": {"a": 4.946, "c": 7.314}, "sites": [["Si", "4a", 0, 0, 0], ["O", "8d", 0.0981, 0.25, 0.125]], "relaxed_in": "r²SCAN", "starting_structure": "a calculated one from the Open Quantum Materials Database"}, "ground_state": {"method": "r²SCAN", "program": "our DFT code", "energy_above_hull_meV_per_atom": 6, "magnetic_order": "none"}, "notes_on_the_results": {"notes": ["The basins leave out 9% of the cell, where the density is under 0.001 electrons per bohr³.", "The remaining notes are on the crystal's structure and ground state.", "The crystal's relaxation began in space group Cc with 6 atoms in the primitive cell, and ended within 0.03 Å of the higher symmetry of space group I-42d.", "The crystal lies 6 meV per atom above another structure of this formula, a measured one (COD 9005017) in space group P3_221."]}, "run_times": {"this_property": ["Our DFT code, r²SCAN single point with Bader charges (6 atoms, 432 k-points): 22 s on 4 vCPUs (Intel Xeon)."]}}